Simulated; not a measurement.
{"formula": "Li5NbO5", "space_group": "C2/c", "property": "spin–orbit splittings at the band edges", "method": {"name": "r²SCAN with spin–orbit coupling", "program": "dft", "known_error": "In our tests on 11 semiconductors with no atom heavier than tellurium, r²SCAN's split-off energies were typically 5% under the measured ones (in Carrier and Wei, arXiv:cond-mat/0403409), while its gaps are usually too narrow, and its spin splittings have had only one test against measurement (Sakano et al., arXiv:1205.3005)."}, "notes": ["The bands, and so the gap, were made self-consistent with spin–orbit coupling, with no atom moved.", "The crystal has an inversion, which with time reversal keeps every level twofold, so no band's spins are split.", "Coordinates of k are in the reciprocal axes of the conventional cell.", "The remaining notes are on the crystal's structure and ground state.", "In a wide-gap oxide of Ti, V, Nb, Ta, Mo or W, the gap in r²SCAN is typically 0 to 15% below the measured edge of absorption, by our tests."], "caution": "The crystal's structure or ground state is in some doubt; see the notes after the results.", "values": {"r²SCAN_gap_without_the_coupling_eV": 4.45, "r²SCAN_gap_with_the_coupling_eV": 4.45, "valence_top_at": "near k = (0.02, 0.98, −0.4)", "conduction_bottom_at": "Γ", "valence_spin_splitting_meV": 0, "valence_spin_splitting_coefficient_α_eV_Å": 0, "conduction_spin_splitting_meV": 0, "conduction_spin_splitting_coefficient_α_eV_Å": 0}, "structure": {"cell": {"a": 5.66, "b": 9.209, "c": 8.948, "beta": 104.25}, "sites": [["Li", "4e", 0, 0.1694, 0.25], ["Li", "8f", 0.1243, 0.3253, 0.0598], ["Li", "8f", 0.1583, 0.1138, 0.5422], ["Nb", "4e", 0, 0.5872, 0.25], ["O", "4e", 0, 0.3852, 0.25], ["O", "8f", 0.1584, 0.3306, 0.6064], ["O", "8f", 0.1863, 0.1123, 0.0878]], "relaxed_in": "r²SCAN", "starting_structure": "a calculated one from the Alexandria database"}, "ground_state": {"method": "r²SCAN", "program": "dft", "energy_above_hull_meV_per_atom": 32, "magnetic_order": "none"}, "notes_on_the_results": {"notes": ["Without the coupling, neither edge is a threefold level that lies clear of the other bands, so no split-off energy is given.", "The remaining notes are on the crystal's structure and ground state.", "Another structure of this formula, one from the Materials Project in space group C2/m, lies 22 meV per atom below the crystal."]}, "run_times": {"this_property": ["r²SCAN+SOC single point with band energies (22 atoms, 45 k-points, with a search for the band edges over many further k-points): 16 s on 16 vCPUs (AMD EPYC)."]}}